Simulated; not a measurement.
{"formula": "Ba2Zn3In", "space_group": "Fmmm", "property": "plasma frequency and Fermi velocity", "method": {"name": "r²SCAN", "program": "The DFT code and BoltzTraP2 26.3.1", "known_error": "In our tests on 28 metals, its plasma frequencies missed the measured ones by 13% in the median and were mostly too high, most of all in the magnets Fe and FeSn, at 1.7 and 2.6 times the measured."}, "notes": ["BoltzTraP2 interpolated the bands from 13421 irreducible k-points. The sums over the Fermi surface are at 300 K, without spin–orbit coupling. The plasma frequency is Drude's, unscreened. All electrons are taken to have one mean free path λ, which isn't calculated. Correlations that make electrons heavier are left out."], "caution": "The crystal's structure or ground state is in some doubt; see the notes after the results.", "structure": {"cell": {"a": 9.399, "b": 9.414, "c": 16.498}, "sites": [["Ba", "8f", 0.25, 0.25, 0.25], ["Ba", "8g", 0.2349, 0, 0], ["Zn", "8i", 0, 0, 0.1648], ["Zn", "16m", 0, 0.2486, 0.0809], ["In", "8i", 0, 0, 0.337]], "relaxed_in": "r²SCAN", "starting_structure": "a guess, made by putting other elements into a known structure and scaling its cell"}, "values": {"plasma_frequency_eV": 3.25, "rms_fermi_velocity_1e5_m_per_s": 3.73, "resistivity_times_mean_free_path_1e-16_ohm_m2": 21.0, "lowest_plasma_frequency_eV": 2.65, "highest_plasma_frequency_eV": 3.53, "resistivity_times_mean_free_path_along_best_axis_1e-16_ohm_m2": 18.4, "resistivity_times_mean_free_path_along_worst_axis_1e-16_ohm_m2": 25.4}, "ground_state": {"method": "r²SCAN", "program": "dft", "energy_above_hull_meV_per_atom": 72, "magnetic_order": "none"}, "notes_on_the_results": {"notes": ["The plasma frequency is 3.53 eV along b, 3.50 along c and 2.65 along a, with a root mean square of 3.25. On their own k-mesh, these sums have 0.88 states per eV and atom at the Fermi level.", "The resistivity times λ is 18.4 × 10⁻¹⁶ Ω m² along b, 20.5 along c and 25.4 along a, with a harmonic mean of 21.0.", "The remaining notes are on the crystal's structure and ground state.", "The crystal's relaxation moved far from the starting structure.", "Another structure of this formula, one from Alexandria in space group Cm, lies 9 meV per atom below the crystal."]}, "run_times": {"this_property": ["r²SCAN single point with band energies, 20 runs (12 atoms, 147 k-points): from 13 s (bands at 45 k-points) to 2.0 min (bands at 1,682 k-points) on 16 vCPUs, summing to 22 min.", "BoltzTraP2, band interpolation and Boltzmann transport, 5 runs (12 atoms): from 3 s (8 bands, 45 irreducible k-points) to 18 s (9 bands, 1,815 irreducible k-points) on 4 vCPUs (AMD EPYC), summing to 36 s.", "BoltzTraP2, band interpolation and Boltzmann transport, 2 runs (12 atoms, 9 bands): 89 s (5,046 irreducible k-points) and 12 min (13,421 irreducible k-points) on 32 vCPUs.", "Together these used 13 vCPU-hours."]}}